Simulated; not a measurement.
{"formula": "Sc3Zn3C", "space_group": "Fd-3m", "property": "Bader charges", "method": {"name": "r²SCAN, with Bader's analysis of the density", "program": "our DFT code", "known_error": "In our tests on over 100 crystals, our DFT code's and VASP's mean charges of an element differed by 0.01 e in the median, and by about 0.3 e at most, in perchlorates, where our DFT code's match a calculation with all the electrons."}, "notes": ["Sites are numbered by element in the order of the structure's list, and are given only where an element's atoms differ by 0.05 e or more.", "A Bader charge is not an oxidation state: in a salt it's usually smaller, and in an alloy it also counts how the atoms share the space.", "Our own script averages the atoms' charges, and gives any maximum of the density on a bond between two like atoms of a non-metal or metalloid to those atoms.", "Electrons between the atoms, as in an electride, count as an atom's unless the density has a maximum there."], "structure": {"origin_choice": 2, "cell": {"a": 12.126}, "sites": [["Sc", "48f", 0.4302, 0.125, 0.125], ["Zn", "16c", 0, 0, 0], ["Zn", "32e", 0.2036, 0.2036, 0.2036], ["C", "16d", 0.5, 0.5, 0.5]], "relaxed_in": "r²SCAN", "starting_structure": "a calculated one from the Alexandria database"}, "values": {"mean_charges_e": {"Sc": 1.58, "Zn": -0.77, "C": -2.41}, "charges_of_unlike_sites_e": {"Zn1": -0.73, "Zn2": -0.79}, "mean_basin_volumes_Å3": {"Sc": 11.4, "Zn": 19.2, "C": 19.6}}, "ground_state": {"method": "r²SCAN", "program": "our DFT code", "energy_above_hull_meV_per_atom": 0, "magnetic_order": "none"}, "run_times": {"this_property": ["Our DFT code, r²SCAN single point with Bader charges (28 atoms, 6×6×6 k-mesh): 39 s on 16 vCPUs (Intel Xeon)."]}}